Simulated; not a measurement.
{"formula": "Mg7Sn", "space_group": "I4/mmm", "property": "surface energy and work function", "of": {"face": "(0 0 1)", "terminations": ["2 Mg, with 2 Mg at 2.26 Å and MgSn at 4.49 Å beneath it as cut", "2 Mg, with MgSn at 2.23 Å beneath it as cut"]}, "method": {"name": "r²SCAN on a slab", "program": "dft", "known_error": "In our r²SCAN tests, work functions were 0.2 eV too low on average and up to 0.7 (37 faces of 16 crystals), and five elements' mean surface energies within 21% of measurement; compounds' are untested."}, "notes": ["The surface stress is rough: in our test on one face of a metal, it went from 0.8 to 1.9 N/m with the mesh and the thickness.", "The cut breaks 39.9 Mg–Mg (3.15 to 3.21 Å) bonds per nm², for the two new faces together.", "The slab's two sides differ, so its energy and stress are their means, and any pair of numbers is in the order of the terminations.", "The slab is bare and stoichiometric. A learned potential (PET-OMat) chose its cut and starting positions, from which r²SCAN relaxed it, with its middle held. A reconstruction may have been missed, and no other thickness was tried.", "The values leave out spin–orbit coupling."], "values": {"mean_surface_energy_J_per_m2": 0.81, "work_function_eV": [3.79, 3.87], "mean_tensile_surface_stress_averaged_over_directions_N_per_m": 1.1, "outer_atoms_move_out_from_slab_middle_A": [{"Mg": 0.01}, {"Mg": 0.04}]}, "structure": {"cell": {"a": 4.476, "c": 17.97}, "sites": [["Mg", "2a", 0, 0, 0], ["Mg", "4e", 0, 0, 0.2479], ["Mg", "8g", 0, 0.5, 0.1243], ["Sn", "2b", 0, 0, 0.5]], "relaxed_in": "r²SCAN", "starting_structure": "a calculated one from the Alexandria database", "slab": {"atoms": 16, "thickness_A": 18.0, "surface_cell": {"a": 4.48, "b": 4.48, "gamma": 90.0}}}, "ground_state": {"method": "r²SCAN", "program": "dft", "energy_above_hull_meV_per_atom": 42, "magnetic_order": "none"}, "notes_on_the_results": {"notes": ["Another cut of this face gives 0.71 J/m², as the mean of its two sides."]}, "run_times": {"this_property": ["The learned potential PET-OMat, first guess at the structure, which DFT may not use (8 atoms): 9 s on 4 vCPUs (AMD EPYC).", "The learned potential PET-OMat, screening and relaxations of candidate slabs, 3 runs (at most 112 atoms): from 31 s (1 face) to 3.4 min (14 faces) on 16 vCPUs (AMD EPYC), summing to 4.7 min.", "r²SCAN relaxation in a fixed cell, 5 runs (cell with vacuum): from 10 s (16 atoms, 81 k-points, 4 steps) to 2.0 min (48 atoms, 20 k-points, 4 steps) on 16 vCPUs (Intel Xeon), summing to 4.5 min.", "r²SCAN single point, 7 runs: from 12 s (16 atoms, 169 k-points, cell with vacuum) to 2.1 min (48 atoms, 42 k-points, cell with vacuum) on 16 vCPUs (Intel Xeon), summing to 6.6 min.", "r²SCAN single point, 2 runs (8 atoms): 85 s (1,352 k-points) and 2.1 min (1,170 k-points) on 4 vCPUs (Intel Xeon).", "Together these used 4.5 vCPU-hours.", "These runs were for 5 cuts of its faces together."]}}